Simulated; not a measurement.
{"material": "amorphous Al₆₄Ge₃₆ oxide", "family": "silicate glasses and oxynitrides", "design": {"base": "Al", "second": "Ge", "second_percent": 36, "third": null, "third_percent": 0, "fourth": null, "fourth_percent": 0, "nitrogen": 0}, "nominal_atomic_percent": {"Al": 23.88, "Ge": 13.43, "O": 62.69}, "method": "One cell of this glass, which learned potentials quenched from the melt and DFT then relaxed. One cell's values scatter about the glass's. Springs kept the hot anions from pairing. So fast a quench leaves more disorder than a real glass has, and the composition may really crystallise or unmix. VASP then calculated the cells in r²SCAN+rVV10 at one k-point, without spin. A cell counts as relaxed if no force is over 0.15 eV/Å. A learned potential proposes how the ions follow a strain or a field, and directions in which it slides are pinned. That can leave one cell's modulus a fifth too high. The moduli are Voigt's averages, an upper bound. Neighbours are counted within 1.32 times the cation's usual distance to its three nearest anions, and their means are over the cations. The mean bond length averages each kind of bond's median. The formation energy is from the elements' crystals and molecules, whose runs had their own cutoff and k-meshes, with no correction. The electrons' responses are plain r²SCAN's. The spectrum is of independent electrons on a finer mesh, with the empty bands raised by HSE06's shift. Tauc's line is fitted where α is 30,000 to 200,000 per cm, and no gap is given where it ends well below the cells' lowest transitions. The index is at 633 nm, from ε∞ in a finite field, with that spectrum's dispersion.", "check_against_measurements": {"summary": "Against measurements on dense films and bulk glasses of oxides and oxynitrides, this method's mean error, and its root-mean-square error in a change, were: density 1% low and 5% (45 cases); Young's modulus 18% low and 21% (29 cases); index 1% high and 3% (34 cases); dielectric constant κ 3% low and 37% (76 cases); Tauc gap 13% low and 23% (31 cases, and 1 with no value). Over amorphous materials of all sorts, they were 1% high and 2% for 50 bond lengths, and 1% high and 13% for 53 coordination numbers. No formation energy or thermal conductivity was compared.", "properties": {"density": {"bar": "met", "least_change_taken_as_resolved": "12%"}, "Young's modulus": {"bar": "missed, with an error in a change of 21% (23% among films), against a bar of 11% and 64% for predicting no change", "least_change_taken_as_resolved": "26%"}, "refractive index": {"bar": "missed, with an error in a change of 4.1% among films, against a bar of 3.5% and 19% for predicting no change", "least_change_taken_as_resolved": "7%"}, "dielectric constant κ": {"bar": "missed, with an error in a change of 37% (45% among films), against a bar of 15% and 90% for predicting no change", "least_change_taken_as_resolved": "45%"}, "Tauc gap": {"bar": "missed, with an error in a change of 23%, against a bar of 9% and 39% for predicting no change", "least_change_taken_as_resolved": "26%"}, "mean bond length": {"bar": "missed, with an error in a change of 2.7% among films, against a bar of 2% and 22% for predicting no change", "least_change_taken_as_resolved": "4%"}, "mean coordination number": {"bar": "missed, with an error in a change of 13% (15% among films), against a bar of 10% and 69% for predicting no change", "least_change_taken_as_resolved": "17%"}}}, "atoms_in_the_cell": {"Al": 24, "Ge": 13, "O": 62}, "density_g_per_cm3": 3.751, "youngs_modulus_gpa": 108.783, "mean_coordination": 4.459, "mean_bond_length_angstrom": 1.796, "formation_energy_ev_per_atom": -2.62, "bulk_modulus_gpa": 94.002, "shear_modulus_gpa": 41.612, "failures": [], "structure_from_the_learned_potential": {"cubic_cell_side_angstrom": 10.473, "positions_angstrom": {"Al": [[4.129, 9.271, 8.795], [2.131, 8.167, 6.57], [4.936, 2.977, 6.75], [7.004, 4.051, 2.685], [4.802, 10.461, 1.275], [1.472, 9.399, 9.299], [1.498, 5.193, 7.323], [10.358, 2.14, 8.953], [4.369, 2.596, 1.919], [10.229, 10.393, 7.419], [7.956, 1.622, 0.705], [1.897, 6.619, 3.742], [6.112, 5.55, 5.057], [9.64, 5.387, 8.61], [0.413, 2.798, 5.762], [9.964, 7.485, 0.536], [1.535, 4.145, 10.454], [2.942, 8.015, 0.959], [1.892, 9.72, 2.758], [3.125, 1.728, 9.495], [5.82, 7.958, 0.734], [7.415, 3.787, 8.495], [10.298, 0.266, 0.604], [7.664, 2.908, 5.503]], "Ge": [[4.558, 4.151, 9.564], [7.996, 9.209, 2.305], [9.236, 5.617, 5.524], [10.279, 4.979, 2.334], [8.001, 10.157, 5.605], [10.132, 8.554, 4.479], [4.274, 0.625, 4.401], [7.379, 7.071, 9.061], [4.653, 5.77, 2.586], [7.104, 10.311, 8.645], [4.466, 6.256, 7.232], [5.458, 8.771, 6.357], [1.342, 2.264, 2.697]], "O": [[1.539, 2.555, 9.587], [4.223, 1.561, 0.449], [9.588, 1.911, 0.124], [5.083, 7.075, 5.685], [1.184, 0.781, 1.713], [5.534, 10.14, 7.844], [0.951, 5.07, 9.032], [0.725, 3.587, 1.562], [10.289, 5.875, 6.954], [0.346, 5.975, 0.987], [0.44, 2.166, 4.136], [5.633, 7.464, 8.084], [6.65, 6.624, 0.085], [9.294, 6.906, 9.48], [3.416, 5.788, 3.753], [4.389, 1.905, 5.554], [9.2, 3.579, 8.674], [1.386, 7.85, 5.007], [5.364, 9.823, 4.928], [6.198, 6.067, 3.325], [4.96, 4.745, 6.364], [7.663, 8.817, 9.362], [7.592, 5.854, 5.858], [0.739, 5.284, 3.765], [7.239, 8.774, 6.377], [0.483, 8.971, 0.323], [1.649, 3.81, 6.381], [4.116, 2.795, 8.382], [3.969, 5.566, 8.79], [6.634, 3.827, 4.433], [6.992, 1.098, 9.813], [0.991, 9.008, 7.614], [7.127, 2.547, 1.834], [9.285, 3.769, 5.572], [2.766, 8.166, 9.671], [2.671, 10.46, 4.167], [9.785, 9.686, 5.819], [2.952, 2.776, 2.891], [6.757, 2.945, 7.075], [4.953, 1.064, 2.782], [8.67, 0.084, 1.407], [5.068, 9.296, 10.316], [6.225, 3.862, 9.765], [6.263, 9.216, 1.929], [3.693, 8.845, 7.029], [8.396, 0.283, 7.509], [8.25, 9.23, 4.014], [2.864, 0.09, 9.02], [3.288, 9.624, 1.616], [1.961, 7.74, 2.394], [0.135, 0.255, 9.197], [8.635, 4.722, 2.625], [8.706, 7.787, 1.68], [5.221, 4.173, 2.031], [7.787, 5.521, 8.278], [0.125, 1.66, 7.129], [7.79, 1.268, 5.006], [3.3, 4.065, 0.326], [4.386, 6.999, 1.316], [0.191, 9.466, 3.151], [2.641, 6.484, 6.915], [9.446, 6.959, 4.416]]}}, "structure_relaxed_by_dft": {"cubic_cell_side_angstrom": 10.458, "positions_angstrom": {"Al": [[4.113, 9.273, 8.776], [2.124, 8.156, 6.563], [4.928, 2.97, 6.754], [6.988, 4.056, 2.682], [4.791, 10.444, 1.261], [1.467, 9.392, 9.285], [1.498, 5.183, 7.301], [10.342, 2.144, 8.946], [4.365, 2.585, 1.926], [10.213, 10.381, 7.409], [7.94, 1.615, 0.72], [1.89, 6.608, 3.75], [6.104, 5.546, 5.043], [9.625, 5.383, 8.581], [0.413, 2.789, 5.76], [9.966, 7.464, 0.523], [1.515, 4.176, 10.447], [2.919, 7.997, 0.951], [1.891, 9.703, 2.751], [3.108, 1.743, 9.481], [5.804, 7.944, 0.719], [7.411, 3.776, 8.492], [10.282, 0.267, 0.607], [7.65, 2.903, 5.498]], "Ge": [[4.55, 4.163, 9.573], [7.988, 9.177, 2.3], [9.227, 5.607, 5.49], [10.266, 4.963, 2.337], [7.984, 10.145, 5.598], [10.115, 8.552, 4.467], [4.274, 0.615, 4.399], [7.368, 7.063, 9.034], [4.636, 5.759, 2.569], [7.091, 10.302, 8.641], [4.46, 6.245, 7.212], [5.463, 8.748, 6.356], [1.344, 2.251, 2.704]], "O": [[1.53, 2.574, 9.583], [4.201, 1.565, 0.452], [9.565, 1.905, 0.126], [5.078, 7.064, 5.663], [1.19, 0.775, 1.704], [5.523, 10.128, 7.826], [0.953, 5.079, 9.004], [0.721, 3.571, 1.572], [10.28, 5.865, 6.925], [0.365, 5.938, 0.965], [0.426, 2.154, 4.136], [5.646, 7.449, 8.06], [6.641, 6.609, 0.082], [9.287, 6.899, 9.454], [3.407, 5.772, 3.749], [4.39, 1.89, 5.559], [9.194, 3.576, 8.666], [1.383, 7.846, 5.0], [5.373, 9.795, 4.916], [6.189, 6.053, 3.304], [4.963, 4.73, 6.355], [7.65, 8.81, 9.367], [7.586, 5.863, 5.838], [0.736, 5.265, 3.777], [7.246, 8.754, 6.384], [0.492, 8.954, 0.327], [1.662, 3.794, 6.368], [4.106, 2.801, 8.38], [3.964, 5.571, 8.78], [6.624, 3.826, 4.427], [6.959, 1.096, 9.822], [0.985, 8.998, 7.602], [7.121, 2.545, 1.849], [9.27, 3.755, 5.565], [2.758, 8.159, 9.647], [2.669, 10.429, 4.17], [9.772, 9.683, 5.812], [2.956, 2.761, 2.908], [6.748, 2.936, 7.072], [4.951, 1.051, 2.774], [8.657, 0.076, 1.406], [5.054, 9.286, 10.29], [6.22, 3.856, 9.763], [6.255, 9.192, 1.917], [3.688, 8.823, 7.024], [8.382, 0.297, 7.507], [8.233, 9.206, 4.012], [2.851, 0.103, 9.004], [3.281, 9.6, 1.611], [1.945, 7.72, 2.393], [0.136, 0.256, 9.19], [8.617, 4.732, 2.621], [8.718, 7.76, 1.677], [5.212, 4.16, 2.022], [7.773, 5.505, 8.258], [0.129, 1.661, 7.127], [7.781, 1.269, 4.989], [3.279, 4.094, 0.345], [4.367, 6.99, 1.301], [0.191, 9.468, 3.138], [2.637, 6.473, 6.884], [9.44, 6.952, 4.378]]}}, "run_times": ["melt and quench on the learned potential PET-MAD-S 1.6 (with VASP's single points, to correct its pressure), 6 runs (99 to 102 atoms): 6,655 to 15,200 s each on 4 vCPUs (AMD EPYC).", "r²SCAN+rVV10 relaxation in VASP, 6 runs (99 to 102 atoms): 377 to 640 s each on 16 vCPUs (AMD EPYC, Intel Xeon).", "r²SCAN response to a field in VASP, 4 runs (99 to 102 atoms): 1,113 to 1,725 s each on 16 vCPUs (AMD EPYC).", "r²SCAN+rVV10 force constants in VASP, 4 runs (99 to 102 atoms): 750 to 1,468 s each on 16 vCPUs (AMD EPYC, Intel Xeon).", "r²SCAN+rVV10 elastic constants in VASP, 6 runs (99 to 102 atoms): 1,021 to 1,932 s each on 16 vCPUs (AMD EPYC, Intel Xeon).", "HSE06 levels in VASP, 4 runs (99 to 102 atoms): 197 to 277 s each on 16 vCPUs (AMD EPYC, Intel Xeon).", "r²SCAN optical spectrum in VASP, 4 runs (99 to 102 atoms): 464 to 997 s each on 16 vCPUs (AMD EPYC, Intel Xeon)."]}